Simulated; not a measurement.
{"guest": "I", "face": "CoSi₂(111)", "about": "I in place of Si, from the face inwards. That bears on whether it gathers at the face of a growing film of CoSi2, or is buried in it. The face was cut from the crystal with a = 5.35 Å, with Si outermost. ", "method": "Plane-wave PAW DFT in VASP 6.6.1, with its usual datasets at 450 eV. rev-vdW-DF2 made the structures, from the proposals of the learned potential PET-MAD. RPBE, BEEF-vdW and r²SCAN+rVV10 are single points on those, with all lengths scaled to each one's own lattice. The face is an ideal one, in a small cell with no other defect, and energies are electronic unless they say otherwise. The slab is Co16Si32, 10.7 Å thick with its lowest 12 atoms held, in a cell of 0.50 nm² by 24.3 Å. Its k-mesh is 3×3 for structures and 5×5 for energies, which are extrapolated from a Gaussian smearing of 0.2 eV, and have a dipole correction. The slab's runs have no spin, and each state was tested for a magnet from one start in rev-vdW-DF2. Against rev-vdW-DF2's, lengths are +0.7% in RPBE, +0.2% in BEEF-vdW, -0.7% in r²SCAN+rVV10. The guest is counted from HI less ½ H2, in the gas, and the atom that it replaces from solid Si, which needn't be in equilibrium with this compound.", "search": "One Si atom was replaced in each of 4 of its planes. At each site, PET-MAD relaxed 32 starts up to 1.5 Å off the site, and DFT the lowest one or two that stayed within 2.4 Å of it and left the other atoms on theirs. Any structure in which whole planes of the film had slid was set aside, even if lower, since these values are for the unfaulted film. The guest may be lower between the atoms, on top of the face, or where a neighbour has filled the site, none of which is sought here, and nor is any barrier.", "known_errors": ["Our check against measurements, mostly quoted ones, had only lone atoms in pure metals, with no halogen and only two on a lattice site. It added the interstitials' zero-point energies. For the deepest H's energy against the enthalpy of solution in the bulk, in 14 cases (H), rev-vdW-DF2 was off by a mean 0.11 eV (24% of their mean size), and by 21% in the changes between them, which met our mark. The first figure is 42% in RPBE, 52% in BEEF-vdW and 23% in r²SCAN+rVV10. For the face's state against the deepest, beside the enthalpy of segregation, in 15 cases (C, S, Si and H), rev-vdW-DF2 was off by a mean 0.29 eV (23% of their mean size), and by 56% in the changes between them, which missed our mark. The first figure is 25% in RPBE, 25% in BEEF-vdW and 30% in r²SCAN+rVV10. Those on a lattice site were off by 0.70 eV (50%) and 0.75 eV (79%), against measurements that we had marked beforehand as weak.", "In random samples, the differences between a case's states and tops moved by a mean 0.01 eV (1% of their mean size) and at most 0.10 eV, in 174 cases, with two more k-points each way in rev-vdW-DF2. Lone atoms' formation energies then moved by a mean 0.01 eV (1% of their mean size) and at most 0.14 eV, in 171 cases. The Bader charges' grid wasn't tested.", "Our DFT code, a second code with its own datasets, differed on the energies between states and tops by a mean 0.02 eV (1% of their mean size) and at most 0.14 eV, in 122 cases, and in r²SCAN+rVV10 by a mean 0.02 eV (1% of their mean size) and at most 0.15 eV, in 122 cases. It didn't repeat the formation energies.", "On lattice sites, a larger slab moved those differences in rev-vdW-DF2 by a mean 0.11 eV (13% of their mean size) and at most 0.53 eV, in 18 cases, and the formation energies by a mean 0.09 eV (5% of their mean size) and at most 0.59 eV, in 20 cases.", "Between the atoms, a larger slab moved those differences in rev-vdW-DF2 by a mean 0.08 eV (4% of their mean size) and at most 0.37 eV, in 9 cases, and the formation energies by a mean 0.05 eV (4% of their mean size) and at most 0.20 eV, in 9 cases.", "With three times the starts, on the same potential, 1 of 119 states and 1 of 15 tops were new or over 0.05 eV lower."], "sites": [{"site_under_the_outermost_atoms_Å": 0.0, "the_guest_lies": "beside or over the vacancy, rather than in it", "formation_energy_eV": {"rev-vdW-DF2": -0.81, "RPBE": -0.23, "BEEF-vdW": -0.66, "r²SCAN+rVV10": -0.78, "range": "0.58 eV, 94% of their mean size", "signs": "agree"}, "energy_over_that_at_6.1_Å_eV": {"rev-vdW-DF2": -4.1, "RPBE": -4.19, "BEEF-vdW": -4.29, "r²SCAN+rVV10": -4.59, "range": "0.49 eV, 11% of their mean size", "signs": "agree"}, "in_rev-vdW-DF2": {"move_off_the_site_Å": 0.95, "height_over_the_clean_face's_outermost_atoms_Å": 0.95, "nearest_neighbours_Å": {"Co": [2.65, 2.65, 2.65]}, "bader_charge_e": -0.14, "largest_move_of_a_film_atom_Å": 0.09, "it_and_its_neighbours_Å": "I 0.00 0.00 0.95; Co -1.85 1.07 -0.62; Co 1.85 1.07 -0.62; Co 0.00 -2.14 -0.62"}}, {"site_under_the_outermost_atoms_Å": 1.5, "the_guest_lies": "in the site", "formation_energy_eV": {"rev-vdW-DF2": 3.2, "RPBE": 3.91, "BEEF-vdW": 3.55, "r²SCAN+rVV10": 3.61, "range": "0.71 eV, 20% of their mean size", "signs": "agree"}, "energy_over_that_at_6.1_Å_eV": {"rev-vdW-DF2": -0.09, "RPBE": -0.05, "BEEF-vdW": -0.07, "r²SCAN+rVV10": -0.2, "range": "0.15 eV, 146% of their mean size", "signs": "agree"}, "in_rev-vdW-DF2": {"move_off_the_site_Å": 0.12, "height_over_the_clean_face's_outermost_atoms_Å": -1.34, "nearest_neighbours_Å": {"Co": [2.39, 2.39, 2.39, 2.41], "Si": [2.82, 2.82, 2.82, 2.85, 2.85, 2.85]}, "bader_charge_e": -0.02, "largest_move_of_a_film_atom_Å": 0.3, "it_and_its_neighbours_Å": "I 0.00 0.00 -1.34; Co 0.00 2.24 -0.52; Co -1.94 -1.12 -0.52; Co 1.94 -1.12 -0.52; Co 0.00 0.00 -3.74; Si 0.00 -2.33 0.26; Si 2.02 1.17 0.26; Si -2.02 1.17 0.26; Si 2.00 -1.15 -3.01; Si -2.00 -1.15 -3.01; Si 0.00 2.31 -3.01"}}, {"site_under_the_outermost_atoms_Å": 4.5, "the_guest_lies": "in the site", "formation_energy_eV": {"rev-vdW-DF2": 3.29, "RPBE": 3.95, "BEEF-vdW": 3.61, "r²SCAN+rVV10": 3.81, "range": "0.66 eV, 18% of their mean size", "signs": "agree"}, "energy_over_that_at_6.1_Å_eV": {"rev-vdW-DF2": -0.01, "RPBE": 0.0, "BEEF-vdW": -0.01, "r²SCAN+rVV10": 0.01, "range": "0.02 eV, of values near zero", "signs": "too near zero to tell"}, "in_rev-vdW-DF2": {"move_off_the_site_Å": 0.07, "height_over_the_clean_face's_outermost_atoms_Å": -4.47, "nearest_neighbours_Å": {"Co": [2.41, 2.43, 2.43, 2.43], "Si": [2.82, 2.82, 2.83, 2.92, 2.92, 2.92]}, "bader_charge_e": -0.03, "largest_move_of_a_film_atom_Å": 0.35, "it_and_its_neighbours_Å": "I 0.00 0.00 -4.47; Co 0.00 0.00 -6.88; Co 0.00 2.26 -3.57; Co -1.95 -1.13 -3.57; Co 1.96 -1.13 -3.57; Si -2.01 -1.16 -6.07; Si 0.00 2.33 -6.07; Si 2.02 -1.16 -6.07; Si 1.98 1.14 -2.66; Si -1.98 1.14 -2.66; Si 0.00 -2.29 -2.66"}}, {"site_under_the_outermost_atoms_Å": 6.1, "the_guest_lies": "in the site", "formation_energy_eV": {"rev-vdW-DF2": 3.29, "RPBE": 3.95, "BEEF-vdW": 3.62, "r²SCAN+rVV10": 3.8, "range": "0.66 eV, 18% of their mean size", "signs": "agree"}, "in_rev-vdW-DF2": {"move_off_the_site_Å": 0.18, "height_over_the_clean_face's_outermost_atoms_Å": -5.91, "nearest_neighbours_Å": {"Co": [2.41, 2.43, 2.43, 2.43], "Si": [2.82, 2.83, 2.83, 2.9, 2.9, 2.9]}, "bader_charge_e": -0.03, "largest_move_of_a_film_atom_Å": 0.29, "it_and_its_neighbours_Å": "I 0.00 0.00 -5.91; Co 0.00 0.00 -3.50; Co 1.96 1.13 -6.81; Co -1.96 1.13 -6.81; Co 0.00 -2.26 -6.81; Si 2.01 1.16 -4.31; Si -2.01 1.16 -4.31; Si 0.00 -2.33 -4.31; Si 0.00 2.29 -7.70; Si -1.98 -1.14 -7.70; Si 1.98 -1.14 -7.70"}}], "doubts": ["Some of these results are doubtful; see the notes after them."], "notes_on_the_results": {"doubts": ["The state at 1.5 Å isn't the lowest that was found. A structure with the guest over 2.4 Å from the site lies 2.41 eV lower, in rev-vdW-DF2 on the structures' mesh, and such structures weren't sought for themselves."]}, "run_times": ["rev-vdW-DF2 single points on a crystal at several volumes in VASP, 2 runs (2 to 3 atoms): 390 to 395 s each on 16 vCPUs (AMD EPYC).", "RPBE single points on a crystal at several volumes in VASP, 2 runs (2 to 3 atoms): 23 to 37 s each on 16 vCPUs (AMD EPYC).", "BEEF-vdW single points on a crystal at several volumes in VASP, 2 runs (2 to 3 atoms): 395 to 445 s each on 16 vCPUs (AMD EPYC).", "r²SCAN+rVV10 single points on a crystal at several volumes in VASP, 2 runs (2 to 3 atoms): 148 to 367 s each on 16 vCPUs (AMD EPYC).", "a search with the learned potential PET-MAD, 5 runs (48 atoms): 40 to 74 s each on 16 vCPUs (AMD EPYC, Intel Xeon).", "rev-vdW-DF2 relaxation of a slab in VASP, with the learned potential PET-MAD choosing the steps, 7 runs (48 atoms): 300 to 542 s each on 16 vCPUs (AMD EPYC, Intel Xeon).", "rev-vdW-DF2 single point on a slab in VASP, with Bader's charges by critic2, 5 runs (48 atoms): 313 to 617 s each on 16 vCPUs (AMD EPYC).", "RPBE, BEEF-vdW and r²SCAN+rVV10 single points on a slab in VASP, 5 runs (48 atoms): 1,328 to 1,786 s each on 16 vCPUs (AMD EPYC, Intel Xeon).", "rev-vdW-DF2 test for spin in VASP, 5 runs (48 atoms): 543 to 783 s each on 16 vCPUs (AMD EPYC, Intel Xeon).", "rev-vdW-DF2 relaxation of a molecule, and its single points in four functionals, in VASP, 2 runs (2 atoms): 132 to 291 s each on 16 vCPUs (AMD EPYC, Intel Xeon)."]}